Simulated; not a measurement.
{"formula": "HgBeS2", "space_group": "I-42d", "property": "point defect", "of": {"defect": "La on Hg's site"}, "method": {"name": "r²SCAN supercell at one k-point, searched from several starting structures in PBEsol, corrected for its size, and set against HSE06's band edges", "program": "VASP 6.6.1, with our DFT code for the band edges and the permittivity, and pydefect 0.10.1 for the correction"}, "notes": ["Charges from +1 to −1 were calculated, in a supercell of 48 atoms whose images lie 10.1 Å apart. There, at one mean-value k-point, away from Γ, VASP relaxed twelve defect structures with PBEsol, and then, with r²SCAN, the best at each charge that the defect held. A relaxation stops, often at its first step in the second functional, once it is predicted to gain under 4 meV more in the first or 8 meV in the second, and that gain is counted. One that runs out of steps may have up to 50 meV left. The size correction (after Kumagai and Oba) uses a static permittivity of 12.8 to 19.1 by axis.", "Where La has a partly filled d or f shell, its levels are less sure, since r²SCAN misplaces such a shell.", "The remaining notes are on the crystal's structure and ground state.", "The gap in r²SCAN is typically 20 to 30% too narrow, by our tests."], "caution": "Some of these results are doubtful; see the notes after them.", "structure": {"cell": {"a": 5.481, "c": 10.228}, "sites": [["Hg", "4a", 0, 0, 0], ["Be", "4b", 0, 0, 0.5], ["S", "8d", 0.3182, 0.25, 0.125]], "relaxed_in": "r²SCAN", "starting_structure": "a calculated one from the Alexandria database"}, "values": {"host_band_gap_eV": 2.5, "stable_charges": [1, 0], "further_charges_may_be_stable": true, "transition_levels": [{"charges": "+1/0", "above_valence_band_eV": null, "below_conduction_band_eV": null}], "formation_energy_with_fermi_level_at_valence_band_top_eV": {"+1": 0.2, "0": null, "-1": 4.92}, "formation_energy_with_fermi_level_in_mid_gap_eV": 1.45, "growth_for_these_energies": {"favours_the_defect": "most", "chemical_potentials_from_elements_at_0_K_eV": {"La": -5.57, "Hg": 0.0}, "in_equilibrium_with": ["the phases into which the crystal would decompose, in its place", "elemental Hg", "solid HgS from the Materials Project", "solid La₂S₃ from the Materials Project"]}, "unpaired_electrons": {"+1": 0, "0": 1}}, "ground_state": {"method": "r²SCAN", "program": "our DFT code", "energy_above_hull_meV_per_atom": 45, "magnetic_order": "none"}, "notes_on_the_results": {"notes": ["Aligned by the mean electrostatic potential, HSE06's valence-band top lies 0.40 eV below r²SCAN's, and its conduction-band bottom 0.18 eV above r²SCAN's, whose gap is 1.91 eV with the supercell's settings. These values leave out spin–orbit coupling, which hardly changes the ground state's gap. Unless it is said below, a deep level stays put while those edges move, so its depth changes by that edge's shift.", "It isn't known whether the defect can turn negative.", "At a charge of +1, it has 4 S at 2.73 to 2.76 Å, where Hg had 4 S at 2.56 Å. At a charge of 0 the defect has the localised electron. 33% of its orbital is on one Hg, with 42% in all on four S and 10% on one La nearby. The Hg's 4 bonds to S, of 2.54 to 2.61 Å, lengthen by between 0.00 and 0.37 Å. The Hg moves 0.31 Å relative to those neighbours. Farther out, one La at 3.83 Å moves most, by 0.93 Å.", "At a charge of −1 it or the atoms near it can rearrange, but the best such structure that was found misses being stable by 0.02 eV where it comes nearest: it has 6 S at 2.67 to 3.24 Å, 1 Hg at 2.90 Å and 2 Be at 3.11 to 3.21 Å, where Hg had 4 S at 2.56 Å (of which 1 S is now 3.95 Å away), and lies 1.6 Å off the site, and one Hg atom has moved 0.8 Å off its site.", "These energies put the crystal 45 meV per atom above its competing phases of other formulas, so it is taken as level with them, which narrows the chemical potentials' range or fixes them.", "The following capture's numbers are only for information, and aren't settled, since the energy of one of its two charges isn't. At a charge of 0 the defect can capture a hole from the valence-band top, which frees 2.20 eV. The atoms then move, by 14.0 amu^½ Å in mass-weighted distance, and give 0.79 eV to phonons, so the emission peaks at 1.41 eV. Of that relaxation, 0.13 eV is the correction for the cell's size, mostly for the ions' polarisation beyond it. The motion and its forces are only those within the cell. By the forces that set off that motion, the phonons' mean energy is 27 meV, and so the Huang–Rhys factor is 29. That makes the band 0.34 eV wide at half its height in the cold, and 0.50 eV at 300 K. The two states' parabolas cross 0.63 eV up, which is the classical barrier to capture without light. Any error in HSE06's gap passes into these energies.", "At a charge of 0 the electron is loosely trapped. In our tests such ones came out up to 1.1 eV deeper than in HSE06, so that charge's energy and levels aren't settled.", "These numbers aren't settled, and are only for information. With the Fermi level at the valence-band top, the formation energy came out at 2.40 eV at a charge of 0. A localised carrier's energy is from an orbital of the distorted cell without it, and moves with its band edge from r²SCAN to HSE06. Counted from the valence-band top, the runs put the level (+1/0) at 2.20 eV.", "Only the nearest neighbours are listed, so longer bonds may be left out. HSE06 often makes so wide a gap too narrow, by a few tenths of an eV or, in the widest, by over 2 eV, so levels may lie further from one edge or both than is given, and one just inside the true gap may be missed. The edges' error also passes into the formation energies of charged states, and of those with a shallow or localised carrier."], "on_the_method": {"known_error": "Twenty donors' levels were 0.15 eV from measured ones on average, but the seven deeper than 0.1 eV were 0.4 off and the worst 1.4; formation energies were 0.5 eV off for Schottky and Frenkel pairs, nearly all in halides, and a like calculation of neutral oxygen vacancies was 0.8 eV off."}}, "run_times": {"this_property": ["Our DFT code, r²SCAN single point (8 atoms, 75 k-points): 5 s on 4 vCPUs (Intel Xeon).", "Our DFT code, HSE06 single point with band energies (8 atoms, 75 k-points, bands at 1 k-point): 31 s on 16 vCPUs (Intel Xeon).", "Our DFT code, r²SCAN single point with band energies (8 atoms, 147 k-points, bands at 4 k-points): 4 s on 4 vCPUs (AMD EPYC 9R45).", "Our DFT code, r²SCAN DFPT Γ-point phonons, permittivity and Born charges with their ground state (8 atoms, 5×5×5 k-mesh, further k-points of its own for the field's response): 23 s on 16 vCPUs (AMD EPYC).", "Our DFT code, r²SCAN DFPT Γ-point phonons with their ground state (8 atoms, 432 k-points): 28 s on 16 vCPUs (AMD EPYC).", "pydefect, finite-size charge corrections, 18 runs: 1 to 4 s each on 4 vCPUs (AMD EPYC), summing to 32 s.", "Its runs, timed or not, include those on the perfect crystal, and any on an element, but not those behind its hull of competing phases."]}}